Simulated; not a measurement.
{"formula": "Y3Ag3ZrSe8", "space_group": "R-3m", "property": "relaxed structure and formation energy", "method": {"name": "r²SCAN+rVV10", "program": "dft"}, "notes": ["A learned potential took the relaxation's first steps, and DFT finished it. No distortion of lower symmetry was looked for, except any that an order of spins or orbitals brings, so the crystal may be unstable against one.", "The hull is built from a list of measured and predicted phases of these elements, in the same method. Most of those were relaxed by a learned potential and then loosely by DFT, which in a few left the potential's cell as it was.", "In our tests the cohesive energies of 22 transition metals missed by 0.4 eV per atom on average, and a compound carries its elements' errors in proportion.", "A label such as Se1 counts that element's sites, in the structure's order.", "Our list of phases has no other structure of this formula, so none was compared.", "r²SCAN+rVV10 puts Cu's and Ag's filled d levels too high, so such a compound's gap is typically 0.6 to 1.1 eV too narrow, and can close."], "values": {"formation_energy_eV_per_atom": -1.409, "energy_above_hull_meV_per_atom": 49, "cohesive_energy_eV_per_atom": 4.75, "band_gap_eV": 1.34, "gap_is_direct": false, "least_direct_gap_eV": 1.43, "density_g_per_cm3": 5.84, "volume_Å3_per_atom": 24.88, "magnetic_order": "none", "dimensions_of_bonding": 3, "is_polar": false, "nearest_neighbours_Å": {"Zr–Se": 2.73, "Y–Se": 2.85, "Ag–Se": 2.86}, "neighbours": {"Ag": "6 Se (2 at 2.86 and 4 at 2.87 Å) [AgSe₆ octahedron, angles 86 to 94°]", "Y": "6 Se at 2.85 Å [YSe₆ octahedron, angles 84 to 96°]", "Zr": "6 Se at 2.73 Å [ZrSe₆ octahedron]", "Se1": "3 Y at 2.85 Å and 3 Ag at 2.86 Å", "Se2": "1 Zr at 2.73 Å, 2 Y at 2.85 Å and 2 Ag at 2.87 Å"}, "lowest_mixture_of_other_formulas": [{"formula": "YAgSe2", "space_group": "P-42_1m", "share_of_atoms": 0.8, "formation_energy_eV_per_atom": -1.43, "structure_is_by_analogy": true}, {"formula": "ZrSe2", "space_group": "P-3m1", "share_of_atoms": 0.2, "formation_energy_eV_per_atom": -1.57, "structure_is_from": "the Materials Project"}], "energy_above_that_mixture_meV_per_atom": 49}, "structure": {"cell": {"a": 8.147, "c": 19.475}, "sites": [["Ag", "9d", 0.5, 0, 0.5], ["Y", "9e", 0.5, 0, 0], ["Zr", "3a", 0, 0, 0], ["Se", "6c", 0, 0, 0.2505], ["Se", "18h", 0.1597, 0.8403, 0.0792]], "relaxed_in": "r²SCAN+rVV10", "before_relaxation": {"source": "a calculated one from the Alexandria database", "space_group": "R-3m", "cell": {"a": 8.207, "c": 19.861}, "sites": [["Ag", "9d", 0.5, 0, 0.5], ["Y", "9e", 0.5, 0, 0], ["Zr", "3a", 0, 0, 0], ["Se", "6c", 0, 0, 0.2509], ["Se", "18h", 0.1594, 0.8406, 0.0783]]}}, "notes_on_the_results": {"notes": ["Through its 6 Se, Ag shares edges with 4 Ag, 4 Y and 2 Zr, and corners with 6 Y. Through its 6 Se, Y shares edges with 4 Ag, 4 Y and 2 Zr, and corners with 6 Ag. Through its 6 Se, Zr shares edges with 6 Ag and 6 Y.", "The formation energy is relative to fcc Ag, hcp Y (ferromagnetic in r²SCAN+rVV10, unlike the real metal; the moments lower that metal by about 40 meV per Y atom), ω-Zr (lower in r²SCAN+rVV10 than its usual form) and trigonal Se.", "No moments survive from a start with parallel spins.", "The band gap is indirect, from a point near k = (0.22, 0.22, 0) to Γ. The least direct gap lies at the zone-boundary point k = (0, 0, 1.5). Here k is in the reciprocal axes of the conventional cell."], "on_the_method": {"known_error": "On compounds with a large volume per atom in our tests, it missed measured formation enthalpies by 0.06 eV per atom and volumes by 1.7% on average. Its competing phases and elements may have used any of our builds. Put on one zero, their energies agreed within 0.13 meV per atom in nine of ten, but about one magnetic run in fifty ended in another state."}}, "run_times": {"relaxation_and_ground_state": ["The learned potential PET-MAD, first guess at the structure, which DFT may not use (15 atoms): 15 s on 4 vCPUs (AMD EPYC).", "r²SCAN+rVV10 single point, 2 runs (15 atoms): 21 s (3×3×3 k-mesh, spin-polarised) and 23 s (5×5×5 k-mesh) on 4 vCPUs (AMD EPYC).", "r²SCAN+rVV10 relaxation (15 atoms, 3×3×3 k-mesh, 5 steps): 21 s on 4 vCPUs (AMD EPYC).", "r²SCAN+rVV10 single point with band energies, 2 runs (15 atoms, 3×3×3 k-mesh): 10 s (bands at 35 k-points) and 10 s (bands at 30 k-points) on 16 vCPUs (AMD EPYC).", "r²SCAN+rVV10 single point with band energies (15 atoms, 3×3×3 k-mesh, bands at 15 k-points): 23 s on 4 vCPUs (AMD EPYC).", "Together these used 12 vCPU-minutes."]}}